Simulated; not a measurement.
{"formula": "Pd3S4", "space_group": "Fd-3m", "property": "relaxed structure and formation energy", "method": {"name": "r²SCAN", "program": "dft", "known_error": "On compounds other than oxides and halides in our tests, it missed measured formation enthalpies by 0.06 eV per atom and volumes by 1.6% on average. Its competing phases and elements may have used any of our builds. Put on one zero, their energies agreed within 0.13 meV per atom in nine of ten, but about one magnetic run in fifty ended in another state."}, "notes": ["A learned potential took the relaxation's first steps, and DFT finished it. No distortion of lower symmetry was looked for, except any that an order of spins or orbitals brings, so the crystal may be unstable against one.", "The hull is built from a list of measured and predicted phases of these elements, in the same method. Most of those were relaxed by a learned potential and then loosely by DFT, which in a few left the potential's cell as it was.", "In our tests the cohesive energies of 22 transition metals missed by 0.4 eV per atom on average, and a compound carries its elements' errors in proportion.", "The states at the Fermi level are averaged over about 0.1 eV.", "A label such as Pd1 counts that element's sites, in the structure's order.", "Our list of phases has no other structure of this formula, so none was compared."], "structure": {"origin_choice": 2, "cell": {"a": 10.041}, "sites": [["Pd", "8a", 0.125, 0.125, 0.125], ["Pd", "16d", 0.5, 0.5, 0.5], ["S", "32e", 0.2601, 0.2601, 0.2601]], "relaxed_in": "r²SCAN", "before_relaxation": {"source": "a calculated one from the Alexandria database", "space_group": "Fd-3m", "origin_choice": 2, "cell": {"a": 10.116}, "sites": [["Pd", "8a", 0.125, 0.125, 0.125], ["Pd", "16d", 0.5, 0.5, 0.5], ["S", "32e", 0.2604, 0.2604, 0.2604]]}}, "values": {"formation_energy_eV_per_atom": -0.325, "energy_above_hull_meV_per_atom": 89, "cohesive_energy_eV_per_atom": 3.77, "band_gap_eV": 0.0, "states_at_fermi_level_per_eV_per_atom": 0.28, "unenhanced_sommerfeld_coefficient_mJ_per_K2_per_mol_of_atoms": 0.65, "density_g_per_cm3": 5.87, "volume_Å3_per_atom": 18.08, "magnetic_order": "none", "dimensions_of_bonding": 3, "is_polar": false, "nearest_neighbours_Å": {"Pd–S": 2.35}, "neighbours": {"Pd1": "4 S at 2.35 Å [PdS₄ tetrahedron]", "Pd2": "6 S at 2.41 Å [PdS₆ octahedron, angles 85 to 95°]", "S": "4 Pd (1 at 2.35 and 3 at 2.41 Å)"}, "shortest_distances_of_other_pairs_Å": {"Pd–Pd": 3.55}, "lowest_mixture_of_other_formulas": [{"formula": "PdS", "space_group": "P4_2/m", "share_of_atoms": 0.571, "formation_energy_eV_per_atom": -0.467, "structure_is_from": "the Materials Project"}, {"formula": "PdS2", "space_group": "Pbca", "share_of_atoms": 0.429, "formation_energy_eV_per_atom": -0.344, "structure_is_from": "the Materials Project"}], "energy_above_that_mixture_meV_per_atom": 89}, "notes_on_the_results": {"notes": ["Through its 4 S, Pd1 shares corners with 12 Pd (Pd–S–Pd 122°). Through its 6 S, Pd2 shares edges with 6 Pd, and corners with 6 Pd (Pd–S–Pd 122°).", "The formation energy is relative to fcc Pd (ferromagnetic in r²SCAN, unlike the real metal; the moments lower that metal by about 10 meV per Pd atom) and orthorhombic S₈.", "The relaxed crystal is itself among the listed phases, one built by analogy with a form of Ni₃S₄.", "No lower state came from starting with parallel or opposed spins.", "It has no gap, as the valence and conduction bands overlap, by at least 0.41 eV."]}, "run_times": {"relaxation_and_ground_state": ["The learned potential PET-MAD, first guess at the structure, which DFT may not use (14 atoms): 15 s on 4 vCPUs (AMD EPYC).", "r²SCAN single point, 8 runs (14 atoms): from 7 s (128 k-points, light settings) to 15 s (5×5×5 k-mesh, spin-polarised, light settings) on 4 vCPUs (AMD EPYC), summing to 83 s.", "r²SCAN single point, 2 runs (28 atoms, 64 k-points, spin-polarised, light settings): 18 to 23 s each on 16 vCPUs (AMD EPYC).", "r²SCAN relaxation (14 atoms, 6×6×6 k-mesh, 5 steps): 8 s on 16 vCPUs (AMD EPYC).", "r²SCAN single point with band energies, 2 runs (14 atoms, 6×6×6 k-mesh): 11 s (bands at 8 k-points) and 19 s (bands at 45 k-points) on 4 vCPUs (AMD EPYC).", "r²SCAN single point with band energies (14 atoms, 6×6×6 k-mesh, bands at 133 k-points): 15 s on 16 vCPUs (AMD EPYC).", "Together these used 26 vCPU-minutes."]}}